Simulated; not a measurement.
{"formula": "NiMn2V3(PO4)6", "space_group": "R3", "property": "band gap", "method": {"name": "HSE06, without phonons or spin–orbit coupling", "program": "dft", "known_error": "In our tests on 44 magnetic insulators of 3d metals, HSE06 missed the measured gap, mostly an edge of absorption, by 0.7 eV on average, and was usually too wide."}, "notes": ["HSE06 can hold up moments and open a false gap in a compound that is really a metal, as many with one d electron or a mixed valence are.", "Coordinates of k are in the reciprocal axes of the conventional cell.", "The remaining notes are on the crystal's structure and ground state.", "r²SCAN+U can choose the wrong magnetic order, or give one to a crystal that really has none."], "values": {"band_gap_eV": 2.49, "gap_type": "direct", "valence_top_at": "Γ", "conduction_bottom_at": "Γ", "least_direct_gap_eV": 2.49, "sizes_of_the_largest_moments_within_atomic_spheres_μB": {"Mn": 4.36, "Ni": 1.73, "V": 0.82}}, "structure": {"cell": {"a": 8.523, "c": 20.714}, "sites": [["Ni", "3a", 0, 0, 0.0017], ["Mn", "3a", 0, 0, 0.1404], ["Mn", "3a", 0, 0, 0.6419], ["V", "3a", 0, 0, 0.2862], ["V", "3a", 0, 0, 0.4979], ["V", "3a", 0, 0, 0.7888], ["P", "9b", 0.0005, 0.2924, 0.8948], ["P", "9b", 0.0034, 0.7113, 0.3934], ["O", "9b", 0.0057, 0.8121, 0.3314], ["O", "9b", 0.0042, 0.1918, 0.8328], ["O", "9b", 0.0229, 0.8257, 0.4531], ["O", "9b", 0.0044, 0.1766, 0.5601], ["O", "9b", 0.0321, 0.8347, 0.0688], ["O", "9b", 0.1388, 0.4573, 0.6224], ["O", "9b", 0.1749, 0.4813, 0.889], ["O", "9b", 0.1722, 0.6884, 0.3887]], "relaxed_in": "r²SCAN+U (U = 2.4 eV on Ni, 1.7 eV on Mn and 1 eV on V)", "starting_structure": "a calculated one from the Materials Project"}, "ground_state": {"method": "r²SCAN+U", "program": "dft", "energy_above_hull_meV_per_atom": 22, "band_gap_eV": 1.2, "magnetic_order": "ferrimagnetic"}, "notes_on_the_results": {"notes": ["Both edges belong to the minority spin.", "The valence bands are as high at a point near k = (0.25, 0.25, 0), to within 0.01 eV."]}, "run_times": {"this_property": ["HSE06 single point with band energies (36 atoms, 16 k-points, bands at 5 k-points, spin-polarised): 2.1 min on 16 vCPUs (AMD EPYC)."]}}